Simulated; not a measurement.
{"step": "CH2CCHC* → CH2CCC* + H*", "face": "CoSi₂(110)", "about": "Part of a network of reactions for the thermal atomic layer deposition of CoSi2 on itself. The slab was cut from the crystal at rev-vdW-DF2's lattice (a = 5.349 Å), and is 7.6 Å thick, with its lowest 60% of atoms held and Co and Si outermost. In rev-vdW-DF2 its surface energy is 16% above that of the lowest face that was tried, (111), at chemical potentials midway between those of the film's equilibria with its two neighbouring solids. In rev-vdW-DF2's tests of this slab with Cl, CO and an adatom, a finer k-mesh than the energies' moved an energy of adsorption by up to 0.03 eV (1.8%), a wider cell (where the site was the same) by 0.02 eV (1.3%), and more held layers by 0.03 eV (1.8%), where the percentages are of those energies' mean size.", "method": "Plane-wave PAW DFT in our DFT code. rev-vdW-DF2 made the structures and vibrations, from starts that learned potentials proposed, and r²SCAN+rVV10, optB88-vdW and RPBE are single points on those structures. optB88-vdW is close kin to rev-vdW-DF2, so their agreement shows little, and RPBE has no dispersion, so it binds large fragments too weakly. A star marks what is adsorbed. Each fragment is alone in its cell on a clean face, where a film that grows is crowded and rough. Energies are electronic, with no zero-point energy unless they say so. The slab is Co30Si60, with its lowest 54 atoms held, in a cell of 1.21 nm² by 22.5 Å, with a dipole correction. Its k-mesh is 2×2 shifted for structures and 3×3 shifted for energies, which are extrapolated from a Gaussian smearing of 0.2 eV. Each energy had a search for lower electronic states. rev-vdW-DF2's also tested for a magnet, and the other methods have spin only where it found one. Wavenumbers are with the slab held still, so by the reduced mass the stretch of a bond to one of its atoms is too low, by up to about half where that atom is much the lighter. Reactants and products are each at their lowest found, and apart, from runs that aren't among those timed here. Atoms count as bonded within 1.22 times the sum of their covalent radii plus 0.1 Å, and hollows of different stacking aren't told apart.", "search": "The learned potential PET-MAD began 18 scans and 40 guesses with the bonds half made, and refined the lowest, which it also tried at 24 other places. Another learned potential climbed from 32 copies of the lowest tops. DFT tried 1 of the lowest paths, and a lower one may exist. Moves between sites and conformers are taken to be faster than the step. One calculator jumped between all these structures, which is the likely cause of any warning on its trajectory's energy.", "known_errors": ["Against 15 barriers of small molecules on Ru, Rh, Ir and NiAl, derived from measurements (three are those of functionals that match molecular beams, one of them RPBE), the mean absolute error was 0.41 eV (46% of the mean size) in rev-vdW-DF2, 0.50 (55%) in r²SCAN+rVV10, 0.35 (39%) in optB88-vdW and 0.16 (18%) in RPBE. On average rev-vdW-DF2 put the 7 from the gas 0.56 eV (77%) too low, the 5 splittings on the surface 0.29 eV (31%) too low and the 3 recombinations 0.28 eV (22%) too high. In rev-vdW-DF2, 29 differences between them of over 0.2 eV (0.87 on average) were 58% off, and 86% had the right sign. So rev-vdW-DF2 missed our pass mark (0.2 eV and 25%, with differences under 50% off and 85% right in sign). RPBE met it. Trends between faces are barely tested. No measured case had a halogen, a precursor or a large ligand, or was on Mo or a silicide.", "A random 162 steps were searched again on PET-MAD alone, about three times as hard and from another seed. In rev-vdW-DF2 its top was over 0.1 eV lower (about 14% of a typical barrier) in 24, and that much higher in 11. Only 10 of the lower ones were converged saddles that lead to the products, and those were at most 0.5 eV lower.", "As a test of the program alone, VASP made r²SCAN+rVV10 single points on the same structures for 1099 steps of smaller fragments without spin. Its barriers differed from our DFT code's by a mean 0.004 eV (0.6% of their mean size), and by at most 0.03."], "outcome": "The top is a saddle that was converged on DFT's forces, with a negative curvature along its mode. DFT relaxations from its two sides gave the structures before and after it. Those could stop at 0.05 eV/Å, so either may be a shelf and no true minimum.", "top_above_the_reactants_eV": {"rev-vdW-DF2": 1.02, "r²SCAN+rVV10": 0.99, "optB88-vdW": 1.05, "RPBE": 1.11, "range": "0.12 eV, 12% of their mean size (0.06 eV without RPBE)"}, "reaction_energy_eV": {"rev-vdW-DF2": 0.54, "r²SCAN+rVV10": 0.39, "optB88-vdW": 0.56, "RPBE": 0.57, "range": "0.18 eV, 35% of their mean size (0.17 eV without RPBE)", "signs": "agree"}, "rates": {"about": "By transition-state theory, at kT/h over the highest in free energy of the top and the two sides, with no tunnelling, diffusion or count of equivalent paths. Where two fragments meet, a constant is per site, and is to be multiplied by both coverages. The adsorbate's atoms vibrate harmonically on a rigid slab, with imaginary modes and those under 50 cm⁻¹ raised to that, which understates the entropy of what is loosely bound.", "°C": [200, 300, 400], "forward": {"rev-vdW-DF2_zero_point_change_to_the_top_eV": -0.16, "rev-vdW-DF2_prefactor_over_the_top_at_300_°C_per_s": "1.1e+13", "log10_rate_constant_per_s": {"rev-vdW-DF2": [3.8, 5.5, 6.7], "r²SCAN+rVV10": [4.1, 5.7, 6.9], "optB88-vdW": [3.4, 5.2, 6.4], "RPBE": [2.8, 4.7, 6.0], "range": [1.3, 1.0, 0.9], "range_without_RPBE": [0.7, 0.5, 0.5]}}, "backward": {"rev-vdW-DF2_zero_point_change_to_the_top_eV": -0.04, "rev-vdW-DF2_prefactor_over_the_top_at_300_°C_per_s": "5.4e+12", "log10_rate_constant_per_s": {"rev-vdW-DF2": [8.0, 8.8, 9.4], "r²SCAN+rVV10": [6.8, 7.8, 8.6], "optB88-vdW": [7.8, 8.7, 9.3], "RPBE": [7.4, 8.3, 9.0], "range": [1.2, 1.0, 0.8], "range_without_RPBE": [1.2, 1.0, 0.8]}}}, "in_rev-vdW-DF2": {"apart": {"CH2CCHC*": "C to 1 Co and 1 Si (×2); C to 1 Co", "CH2CCC*": "C to 1 Co and 1 Si (×2); C to 1 Co", "H*": "H to 1 Co and 1 Si"}, "along_the_path": {"before": {"eV_against_the_top_on_the_structures_mesh": -1.01, "parting_C2–H3_Å": 1.1, "bonded": "C to 1 Co and 1 Si (×2); C to 1 Co"}, "top": {"eV_against_the_top_on_the_structures_mesh": 0.0, "parting_C2–H3_Å": 1.66, "bonded": "C to 1 Co and 1 Si (×2); H to 1 Si; C to 1 Co"}, "after": {"eV_against_the_top_on_the_structures_mesh": -0.28, "parting_C2–H3_Å": 2.61, "bonded": "C to 1 Co and 1 Si (×2); H to 1 Si; C to 1 Co"}}, "at_the_top": {"bonds_to_the_slab_Å": {"C1–Co(s)": [1.89], "C1–Si(s)": [1.93], "H3–Si(s)": [1.66], "C4–Si(s)": [1.91], "C4–Co(s)": [2.07], "C5–Co(s)": [2.1]}, "own_bonds_Å": {"C1–C2": 1.3, "C2–C4": 1.42, "C4–C5": 1.41, "C5–H6": 1.09, "C5–H7": 1.09}, "bader_charge_e": -2.04, "bader_charges_e": {"C1": -0.77, "C2": -0.19, "H3": -0.4, "C4": -0.66, "C5": -0.11, "H6": 0.04, "H7": 0.05}, "work_function_eV": {"clean": 5.09, "with_it": 4.96}, "d_band_centre_of_the_bonded_atoms_when_clean_eV": -1.17, "largest_move_of_a_slab_atom_Å": 0.18, "wavenumbers_cm-1": "856i 199 246 273 330 377 400 481 554 617 704 768 873 903 1075 1251 1326 1441 1688 3017 3102", "structure_Å": "C1 0.00 0.00 1.06; C2 1.10 0.59 1.42; H3 0.95 2.23 1.32; C4 2.51 0.43 1.43; C5 3.45 1.18 2.16; H6 3.09 1.98 2.81; H7 4.40 0.74 2.45; Co(s) -1.61 -0.11 0.07; Si(s) 0.27 -1.59 0.00; Si(s) 1.60 2.97 -0.01; Co(s) 3.56 1.64 0.11; Si(s) 3.02 -0.72 -0.01"}}, "run_times": ["a search for a fragment's poses with the learned potential PET-MAD (97 atoms): 594 s on 16 vCPUs (AMD EPYC).", "a search for a step's saddles with the learned potential PET-MAD (97 atoms): 807 s on 16 vCPUs (Intel Xeon).", "rev-vdW-DF2 search for a saddle and its ends in our DFT code, with the learned potential PET-MAD choosing the steps (97 atoms): 572 s on 16 vCPUs (Intel Xeon).", "rev-vdW-DF2 relaxation of a slab in our DFT code (90 atoms): 25 s on 16 vCPUs (AMD EPYC).", "rev-vdW-DF2 single point on a slab in our DFT code, with a search for lower electronic states, 3 runs (90 to 97 atoms): 28 to 252 s each on 16 vCPUs (AMD EPYC).", "r²SCAN+rVV10 single point on a slab in our DFT code, with a search for lower electronic states, 2 runs (90 to 97 atoms): 234 to 406 s each on 16 vCPUs (Intel Xeon).", "optB88-vdW single point on a slab in our DFT code, with a search for lower electronic states, 2 runs (90 to 97 atoms): 46 to 96 s each on 16 vCPUs (Intel Xeon).", "RPBE single point on a slab in our DFT code, with a search for lower electronic states, 2 runs (90 to 97 atoms): 35 to 50 s each on 16 vCPUs (AMD EPYC, Intel Xeon).", "searches for saddles and their ends with a learned potential, and not DFT (97 atoms): 13 s on one shared H100.", "rev-vdW-DF2 force constants of an adsorbate by finite differences in our DFT code, 2 runs (97 atoms): 219 to 258 s each on 16 vCPUs (AMD EPYC)."]}